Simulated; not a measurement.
{"formula": "Sb2TeS2", "space_group": "R3m", "property": "phonon spectrum", "method": {"name": "harmonic phonons by finite displacements in r²SCAN+rVV10", "program": "Our DFT code for the forces and phonopy 4.13 for the interpolation, with our own scripts for the force constants and sums", "known_error": "In our tests of r²SCAN, 11 of 136 crystals with a measured structure had an imaginary mode, and in 7 crystals whose lowest mode was at 20i to 73i cm⁻¹, VASP's lay within 9 cm⁻¹ of it."}, "notes": ["The force constants are from frozen waves at 8 distinct wavevectors, on a superlattice that is at least 16 Å across.", "The LO–TO splitting is from Born charges and ε∞ found by perturbation theory in our DFT code with r²SCAN.", "The optical frequencies at Γ are without the shift of the longitudinal modes.", "The zone's boundary is listed only where a wave doubles the cell.", "The dispersion's lines are in the reciprocal axes of the conventional cell, and run from Γ up to the wave that doubles the primitive cell. A point with * is interpolated, which is least sure for the lowest branches, and can make a real mode imaginary. At ζ = 0 the longitudinal modes have their shift for that direction. A mode with * that lies below the lowest calculated one may be the interpolation's own error.", "A negative frequency is an imaginary one.", "Wavevectors q are in the reciprocal axes of the conventional cell.", "The values leave out spin–orbit coupling.", "The remaining notes are on the crystal's structure and ground state.", "Without spin–orbit coupling, a narrow gap in r²SCAN+rVV10 of a compound of Sb, Te, Hg or Tl can be too wide as well as too narrow.", "With spin–orbit coupling a gap in r²SCAN+rVV10 is usually too narrow, so it needn't be nearer the real one than the gap without."], "caution": "Some of these results are doubtful; see the notes after them.", "structure": {"cell": {"a": 4.026, "c": 28.719}, "sites": [["Sb", "3a", 0, 0, 0], ["Sb", "3a", 0, 0, 0.2121], ["Te", "3a", 0, 0, 0.3958], ["S", "3a", 0, 0, 0.6048], ["S", "3a", 0, 0, 0.8312]], "relaxed_in": "r²SCAN+rVV10", "starting_structure": "a calculated one from the Alexandria database"}, "values": {"has_imaginary_modes": true, "most_imaginary_frequency_cm-1": -47, "most_imaginary_at": "q = (1/2, 0, 1/2)", "highest_frequency_cm-1": 256, "optical_frequencies_at_gamma_cm-1": [35, 35, 76, 76, 85, 135, 135, 192, 210, 210, 221, 251], "highest_longitudinal_frequency_at_gamma_cm-1": 254, "frequencies_at_zone_boundary_cm-1": {"q = (1/2, 0, 1/2)": [-47, -40, 57, 62, 74, 89, 92, 126, 131, 135, 157, 182, 194, 203, 233], "q = (0, 1/2, 1)": [-45, -31, 57, 62, 77, 88, 99, 121, 126, 142, 162, 182, 193, 206, 231], "q = (0, 0, 3/2)": [16, 16, 34, 38, 38, 78, 101, 101, 132, 132, 193, 208, 208, 245, 256]}, "dispersion_cm-1": {"(ζ, 0, 0)": {"ζ = 0": [0, 0, 0, 35, 45, 76, 85, 132, 135, 191, 210, 210, 221, 222, 251], "ζ = 3/8*": [-36, 17, 58, 59, 72, 90, 94, 117, 123, 124, 162, 184, 195, 210, 236], "ζ = 3/4": [14, 22, 49, 60, 71, 85, 89, 99, 128, 145, 168, 194, 199, 225, 243], "ζ = 9/8*": [21, 26, 40, 45, 64, 78, 92, 117, 131, 160, 184, 201, 206, 245, 250], "ζ = 3/2": [-45, -31, 57, 62, 77, 88, 99, 121, 126, 142, 162, 182, 193, 206, 231]}, "(ζ, ζ, 0)": {"ζ = 0": [0, 0, 0, 35, 45, 76, 85, 132, 135, 191, 210, 210, 221, 222, 251], "ζ = 1/6*": [-34, 36, 56, 64, 68, 83, 96, 110, 121, 152, 159, 171, 200, 225, 235], "ζ = 1/4": [-46, -12, 54, 72, 77, 85, 102, 119, 134, 145, 155, 171, 193, 211, 224], "ζ = 1/3*": [-46, -37, 49, 76, 89, 95, 102, 117, 129, 149, 153, 176, 193, 203, 228], "ζ = 5/12*": [-50, 25, 57, 71, 79, 87, 105, 119, 126, 138, 162, 173, 197, 207, 228], "ζ = 1/2": [-45, -31, 57, 62, 77, 88, 99, 121, 126, 142, 162, 182, 193, 206, 231]}, "(0, 0, ζ)": {"ζ = 0": [0, 0, 0, 35, 35, 76, 76, 87, 135, 135, 192, 210, 210, 245, 254], "ζ = 3/8*": [6, 6, 12, 36, 36, 80, 80, 86, 135, 135, 192, 210, 210, 245, 254], "ζ = 3/4*": [11, 11, 23, 37, 37, 83, 89, 89, 134, 134, 192, 209, 209, 245, 255], "ζ = 9/8*": [14, 14, 31, 38, 38, 80, 97, 97, 133, 133, 193, 209, 209, 245, 255], "ζ = 3/2": [16, 16, 34, 38, 38, 78, 101, 101, 132, 132, 193, 208, 208, 245, 256]}}, "density_of_states": {"bin_width_cm-1": 20, "percent_of_modes": [2, 6, 8, 12, 11, 8, 11, 5, 8, 8, 7, 7, 2], "percent_imaginary": 6.5}, "mean_frequency_cm-1": null, "zero_point_energy_meV_per_atom": null, "vibrational_entropy_J_per_K_mol_atoms": null, "isochoric_heat_capacity_J_per_K_mol_atoms": null}, "ground_state": {"method": "r²SCAN+rVV10", "program": "our DFT code", "energy_above_hull_meV_per_atom": 44, "magnetic_order": "none"}, "notes_on_the_results": {"notes": ["There are imaginary modes at 4 of the 8 wavevectors that were calculated. The lowest calculated mode is 47i cm⁻¹ at q = (1/2, 0, 1/2). It has 68% of its kinetic energy on Sb and 29% on S, and moves the atoms mostly perpendicular to c. So the crystal would distort at 0 K, unless zero-point motion prevents it. Heat can make such a structure stable, which harmonic phonons can't show.", "The sums over the modes don't count as values, since they need every mode to be real. With every imaginary mode, which is 6.5% of all, taken as a real one of the same size, the sums over the zone give a mean frequency of 121 cm⁻¹, a zero-point energy of 22.5 meV per atom, and at 298 K an entropy of 43.8 and a heat capacity of 24.1 J/(K·mol of atoms)."]}, "run_times": {"this_property": ["Our DFT code, r²SCAN+rVV10 single point (5 atoms, 512 k-points): 17 s on 4 vCPUs (AMD EPYC).", "Our DFT code, r²SCAN+rVV10 single point, 71 runs: from 7 s (5 atoms, 512 k-points) to 57 s (20 atoms, 128 k-points) on 16 vCPUs (AMD EPYC), summing to 33 min.", "Our DFT code, r²SCAN DFPT permittivity and Born charges with their ground state (5 atoms, 200 k-points, 1,350-point k-mesh for the density and further k-points of its own for the field's response): 66 s on 16 vCPUs (AMD EPYC).", "phonopy, phonon spectrum and thermal properties from given force constants (5 atoms): 2 s on 4 vCPUs (AMD EPYC).", "phonopy, phonon density of states from given force constants (5 atoms): 2 s on 4 vCPUs (AMD EPYC).", "phonopy, phonon dispersion from given force constants (5 atoms): 1 s on 4 vCPUs (AMD EPYC).", "Together these used 9.2 vCPU-hours."]}}